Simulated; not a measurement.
{"material": "amorphous Mg₀.₉P₀.₁O₁.₁₅ on GaN", "family": "amorphous insulators on GaN and silicon carbide", "design": {"channel": "GaN", "host": "Mg", "guest": "P", "share": 0.1, "nitrogen": 0}, "what": "one cell of amorphous Mg₀.₉P₀.₁O₁.₁₅", "formula": "Mg54O69P6", "method": "Quenched from the melt with the learned potential PET-MAD, which also gave the vibrations, and relaxed with its cell in r²SCAN (our DFT code). The gap with vibrations is from one snapshot, so its difference from the gap at rest is noisy. A gap is at Γ. It passes over one filled level for every 20 anions, and up to as many empty ones that are spread over fewer than ten atoms. The optical permittivity is from r²SCAN in VASP.", "check_against_measurements": {"summary": "Barriers for holes were compared with 18 photoemission values from three groups, mostly of simple oxides on GaN. A change of insulator within one group's values was 0.63 eV off, against 1.03 eV for predicting no change, but among the metal oxides alone it was hardly better than predicting no change. Barriers for electrons failed the same check (1.6 eV off, no better than no change), and oxynitrides, the interface's own dipole and the other properties are unchecked.", "properties": {"barrier for holes": {"bar": "missed, with an error in a change of 0.63 eV, where 0.5 was allowed and predicting no change gives 1.03", "least_change_taken_as_resolved": "0.65 eV"}}, "failed": {"barrier for electrons": "an error in a change of 1.63 eV, against a bar of 0.50 and 1.60 for predicting no change"}}, "known_limit": "Against 12 measured cases on GaN and SiC, ten of this method's conduction edges were within about 0.8 eV, as often high as low. MgO's was about 3 eV too low, and that of an oxide of Al and Ti 1.5 eV too high. So a change in the barrier for electrons between insulators was no better than predicting none.", "caveats": ["By our own rule, a cell is partly crystallised if its cations' strongest Bragg peak is over half a perfect crystal's. Glassy ones have 0.15 to 0.4 of it, and some lie between.", "The hybrid's gaps of these glasses can miss those of real films by about 2 eV either way. Silica's is 9.9 eV against a measured 8.9 (Afanas'ev and Stesmans, 2000), and MgO's barriers on GaN are 2.3 eV for holes and 0.1 for electrons, against a measured 1.2 and 2.8 (Supardan and colleagues, 2019)."], "quench_ps": 13.8, "partly_crystallised": false, "density_g_cm3": 2.776, "optical_permittivity_zz": 2.7, "gap_ev": {"r2scan": 3.556, "hse06": 4.585, "dielectric_dependent_pbe0": 6.473, "dielectric_dependent_pbe0_with_vibrations": 6.377}, "cations": {"Mg": {"anions_around": 4.593, "median_bond_angstrom": 2.023}, "P": {"anions_around": 4.0, "median_bond_angstrom": 1.546}}, "largest_force_left_ev_angstrom": 0.038, "structure_from_learned_potential": {"lattice_angstrom": [[11.615, 0.0, 0.0], [0.0, 11.615, 0.0], [0.0, 0.0, 11.615]], "sites_fractional": [["Mg", 0.5707, 0.6609, 0.1137], ["Mg", 0.0504, 0.3435, 0.5316], ["Mg", 0.2924, 0.6336, 0.1237], ["O", 0.6856, 0.6794, 0.2459], ["O", 0.778, 0.4206, 0.191], ["Mg", 0.9076, 0.4529, 0.2953], ["Mg", 0.0262, 0.2172, 0.7541], ["O", 0.1157, 0.0965, 0.8456], ["Mg", 0.5273, 0.3408, 0.7029], ["P", 0.9874, 0.9111, 0.3294], ["O", 0.9179, 0.224, 0.2173], ["Mg", 0.1885, 0.8325, 0.9829], ["O", 0.6641, 0.0363, 0.8714], ["O", 0.5404, 0.6568, 0.7213], ["Mg", 0.5769, 0.1521, 0.4882], ["O", 0.3981, 0.4111, 0.6182], ["Mg", 0.2132, 0.0593, 0.3921], ["O", 0.5509, 0.2108, 0.3308], ["O", 0.9756, 0.7229, 0.6061], ["O", 0.5405, 0.9868, 0.5825], ["O", 0.0544, 0.8943, 0.0587], ["O", 0.7468, 0.3035, 0.9439], ["Mg", 0.0821, 0.9514, 0.7662], ["Mg", 0.3712, 0.9609, 0.6098], ["Mg", 0.6344, 0.9441, 0.0097], ["O", 0.8101, 0.3849, 0.6205], ["O", 0.9448, 0.9336, 0.4537], ["Mg", 0.8348, 0.3115, 0.08], ["O", 0.8949, 0.0616, 0.9931], ["Mg", 0.6394, 0.4321, 0.9487], ["O", 0.706, 0.1907, 0.1436], ["O", 0.6185, 0.216, 0.6355], ["Mg", 0.6429, 0.6646, 0.4116], ["O", 0.9456, 0.2237, 0.5068], ["O", 0.1545, 0.4117, 0.8928], ["O", 0.3497, 0.0483, 0.2734], ["Mg", 0.0768, 0.6045, 0.5237], ["O", 0.3288, 0.2203, 0.9527], ["O", 0.3008, 0.1864, 0.4708], ["O", 0.1384, 0.793, 0.8134], ["O", 0.1043, 0.1668, 0.3179], ["O", 0.5069, 0.0337, 0.0776], ["Mg", 0.7783, 0.8099, 0.2004], ["Mg", 0.2996, 0.3616, 0.4979], ["O", 0.7914, 0.6867, 0.7693], ["O", 0.9235, 0.902, 0.808], ["Mg", 0.5519, 0.0863, 0.7338], ["Mg", 0.4192, 0.5765, 0.6297], ["Mg", 0.6804, 0.5718, 0.7164], ["Mg", 0.068, 0.8562, 0.5444], ["Mg", 0.2424, 0.7754, 0.3757], ["Mg", 0.8285, 0.0483, 0.8333], ["Mg", 0.3562, 0.105, 0.1029], ["O", 0.961, 0.3704, 0.7995], ["O", 0.3915, 0.8413, 0.2265], ["Mg", 0.7246, 0.7098, 0.9241], ["O", 0.1654, 0.9853, 0.6084], ["Mg", 0.6623, 0.948, 0.4714], ["O", 0.2504, 0.635, 0.2944], ["O", 0.9728, 0.4285, 0.0056], ["Mg", 0.407, 0.5779, 0.3437], ["O", 0.0246, 0.5734, 0.8458], ["O", 0.5668, 0.7924, 0.9814], ["Mg", 0.833, 0.0765, 0.1464], ["Mg", 0.2182, 0.3174, 0.049], ["O", 0.3615, 0.4098, 0.3447], ["O", 0.2736, 0.5906, 0.7359], ["O", 0.4831, 0.6497, 0.4767], ["Mg", 0.4152, 0.8771, 0.0498], ["Mg", 0.964, 0.7285, 0.7789], ["O", 0.2346, 0.4662, 0.1251], ["Mg", 0.0034, 0.7379, 0.128], ["Mg", 0.6018, 0.0765, 0.2183], ["O", 0.4956, 0.3512, 0.0244], ["O", 0.8625, 0.1741, 0.7359], ["O", 0.0973, 0.2087, 0.1031], ["O", 0.347, 0.9077, 0.4285], ["P", 0.05, 0.2391, 0.225], ["Mg", 0.396, 0.4115, 0.167], ["O", 0.3945, 0.3902, 0.8396], ["Mg", 0.8111, 0.732, 0.6033], ["O", 0.3902, 0.8206, 0.6965], ["Mg", 0.0747, 0.5196, 0.1084], ["Mg", 0.7921, 0.5787, 0.1366], ["O", 0.6764, 0.5773, 0.012], ["Mg", 0.4521, 0.7381, 0.8421], ["Mg", 0.067, 0.0603, 0.0108], ["P", 0.4126, 0.9373, 0.3149], ["O", 0.6853, 0.793, 0.5144], ["Mg", 0.7933, 0.2042, 0.585], ["O", 0.841, 0.7569, 0.046], ["Mg", 0.2417, 0.7478, 0.6822], ["Mg", 0.2025, 0.4706, 0.3079], ["O", 0.7181, 0.9547, 0.1584], ["Mg", 0.6453, 0.1754, 0.9788], ["O", 0.0635, 0.3706, 0.2516], ["Mg", 0.9125, 0.8929, 0.9765], ["O", 0.3677, 0.0897, 0.7211], ["O", 0.6456, 0.4292, 0.7817], ["O", 0.3364, 0.7357, 0.9741], ["O", 0.1845, 0.7359, 0.5243], ["Mg", 0.6823, 0.3063, 0.2738], ["P", 0.8056, 0.4573, 0.5131], ["O", 0.2812, 0.9817, 0.003], ["Mg", 0.3843, 0.2321, 0.3235], ["O", 0.1582, 0.4598, 0.4753], ["O", 0.5404, 0.9593, 0.3372], ["O", 0.9427, 0.0141, 0.2621], ["O", 0.7476, 0.3966, 0.4129], ["O", 0.3293, 0.2545, 0.1688], ["Mg", 0.5322, 0.7826, 0.6014], ["O", 0.5226, 0.2203, 0.8592], ["O", 0.9531, 0.5852, 0.1994], ["O", 0.9305, 0.4882, 0.4713], ["Mg", 0.2851, 0.0777, 0.8639], ["O", 0.1212, 0.9057, 0.3409], ["O", 0.9377, 0.8013, 0.2781], ["Mg", 0.2606, 0.4173, 0.738], ["P", 0.4337, 0.2963, 0.9199], ["Mg", 0.9011, 0.1083, 0.4044], ["O", 0.1348, 0.6669, 0.0457], ["O", 0.7414, 0.5727, 0.5408], ["Mg", 0.1922, 0.6326, 0.8826], ["P", 0.0246, 0.4466, 0.8842], ["O", 0.7393, 0.0952, 0.4528], ["Mg", 0.7885, 0.3259, 0.7851], ["Mg", 0.2392, 0.1497, 0.6266], ["O", 0.4488, 0.5728, 0.1774], ["O", 0.1567, 0.2922, 0.6615]]}, "structure_after_r2scan": {"lattice_angstrom": [[11.645, -0.115, 0.05], [-0.115, 11.748, 0.152], [0.05, 0.152, 11.381]], "sites_fractional": [["Mg", 0.5719, 0.6597, 0.1114], ["Mg", 0.0453, 0.3462, 0.5396], ["Mg", 0.2927, 0.6309, 0.121], ["O", 0.6848, 0.6753, 0.2452], ["O", 0.7789, 0.4153, 0.1881], ["Mg", 0.9086, 0.4438, 0.2948], ["Mg", 0.0283, 0.2149, 0.7646], ["O", 0.1214, 0.0914, 0.8418], ["Mg", 0.5376, 0.3408, 0.6932], ["P", 0.9846, 0.9083, 0.3267], ["O", 0.92, 0.2183, 0.2155], ["Mg", 0.1893, 0.8289, 0.9808], ["O", 0.6622, 0.0463, 0.871], ["O", 0.538, 0.6561, 0.7279], ["Mg", 0.5825, 0.1497, 0.4865], ["O", 0.3966, 0.4065, 0.6304], ["Mg", 0.2069, 0.0569, 0.4098], ["O", 0.5489, 0.2104, 0.3299], ["O", 0.9753, 0.7229, 0.6001], ["O", 0.5481, 0.997, 0.5826], ["O", 0.0558, 0.8868, 0.0569], ["O", 0.7469, 0.3028, 0.9402], ["Mg", 0.0813, 0.9514, 0.759], ["Mg", 0.3819, 0.9646, 0.6107], ["Mg", 0.6312, 0.9479, 0.0095], ["O", 0.8213, 0.3892, 0.6192], ["O", 0.9398, 0.9339, 0.4517], ["Mg", 0.8359, 0.3092, 0.0774], ["O", 0.9021, 0.0589, 0.9884], ["Mg", 0.6445, 0.4315, 0.9469], ["O", 0.7087, 0.187, 0.1433], ["O", 0.6286, 0.2206, 0.6298], ["Mg", 0.6414, 0.6629, 0.4128], ["O", 0.9419, 0.2367, 0.4851], ["O", 0.1498, 0.4163, 0.8956], ["O", 0.3482, 0.0508, 0.2816], ["Mg", 0.0754, 0.6058, 0.5183], ["O", 0.331, 0.217, 0.9543], ["O", 0.2983, 0.1871, 0.4778], ["O", 0.1381, 0.7927, 0.8079], ["O", 0.1031, 0.1592, 0.3187], ["O", 0.5048, 0.0369, 0.0776], ["Mg", 0.7766, 0.8079, 0.1989], ["Mg", 0.2949, 0.3584, 0.508], ["O", 0.7901, 0.6921, 0.7666], ["O", 0.9221, 0.9028, 0.802], ["Mg", 0.5553, 0.0926, 0.7333], ["Mg", 0.4192, 0.5711, 0.6386], ["Mg", 0.6793, 0.5777, 0.7181], ["Mg", 0.0707, 0.8542, 0.536], ["Mg", 0.2456, 0.7755, 0.3685], ["Mg", 0.8281, 0.0492, 0.8297], ["Mg", 0.3544, 0.1083, 0.1089], ["O", 0.9617, 0.3664, 0.7995], ["O", 0.3825, 0.8457, 0.237], ["Mg", 0.7242, 0.7141, 0.923], ["O", 0.1595, 0.9911, 0.596], ["Mg", 0.6666, 0.9502, 0.4705], ["O", 0.2488, 0.6323, 0.2948], ["O", 0.9674, 0.427, 0.0076], ["Mg", 0.404, 0.5767, 0.3463], ["O", 0.0177, 0.5708, 0.8405], ["O", 0.5704, 0.7949, 0.9818], ["Mg", 0.8326, 0.074, 0.1411], ["Mg", 0.222, 0.3204, 0.0482], ["O", 0.3606, 0.4093, 0.351], ["O", 0.2725, 0.5904, 0.7368], ["O", 0.4816, 0.6459, 0.4805], ["Mg", 0.4104, 0.8815, 0.0581], ["Mg", 0.9616, 0.7296, 0.7751], ["O", 0.2361, 0.4661, 0.1256], ["Mg", 0.0024, 0.7321, 0.1282], ["Mg", 0.6025, 0.0757, 0.2201], ["O", 0.5073, 0.3368, 0.0288], ["O", 0.8674, 0.1747, 0.7286], ["O", 0.1007, 0.2075, 0.1001], ["O", 0.347, 0.9084, 0.4407], ["P", 0.0522, 0.2348, 0.2243], ["Mg", 0.3984, 0.4121, 0.1707], ["O", 0.3828, 0.4056, 0.8684], ["Mg", 0.8124, 0.7362, 0.5965], ["O", 0.3932, 0.8222, 0.697], ["Mg", 0.0751, 0.5157, 0.1089], ["Mg", 0.7913, 0.5754, 0.1376], ["O", 0.6761, 0.5769, 0.009], ["Mg", 0.4529, 0.7418, 0.8469], ["Mg", 0.0745, 0.0532, 0.0158], ["P", 0.4095, 0.9413, 0.3234], ["O", 0.6815, 0.7939, 0.5119], ["Mg", 0.7991, 0.2087, 0.5742], ["O", 0.8413, 0.756, 0.0448], ["Mg", 0.2458, 0.7467, 0.6781], ["Mg", 0.2025, 0.4669, 0.3108], ["O", 0.7165, 0.9525, 0.1584], ["Mg", 0.6369, 0.1815, 0.9806], ["O", 0.0655, 0.3642, 0.2511], ["Mg", 0.9154, 0.8924, 0.9741], ["O", 0.3694, 0.0858, 0.7234], ["O", 0.6484, 0.4307, 0.776], ["O", 0.3391, 0.7438, 0.9807], ["O", 0.1859, 0.7353, 0.5212], ["Mg", 0.6842, 0.3014, 0.2752], ["P", 0.8062, 0.4635, 0.511], ["O", 0.277, 0.9828, 0.0118], ["Mg", 0.3827, 0.2325, 0.3299], ["O", 0.1563, 0.4601, 0.4813], ["O", 0.5383, 0.9602, 0.3399], ["O", 0.9463, 0.0086, 0.251], ["O", 0.7432, 0.401, 0.4147], ["O", 0.329, 0.2575, 0.1721], ["Mg", 0.5293, 0.776, 0.5999], ["O", 0.5157, 0.2348, 0.8447], ["O", 0.9533, 0.58, 0.1993], ["O", 0.928, 0.4997, 0.463], ["Mg", 0.2884, 0.0766, 0.8692], ["O", 0.1175, 0.9008, 0.3432], ["O", 0.9334, 0.7982, 0.28], ["Mg", 0.2595, 0.4175, 0.747], ["P", 0.4332, 0.3004, 0.9228], ["Mg", 0.9069, 0.1116, 0.3921], ["O", 0.1338, 0.6632, 0.0422], ["O", 0.7403, 0.5744, 0.5414], ["Mg", 0.1825, 0.6297, 0.8781], ["P", 0.0199, 0.4457, 0.8837], ["O", 0.7428, 0.0976, 0.4413], ["Mg", 0.7882, 0.3229, 0.7784], ["Mg", 0.2366, 0.147, 0.6353], ["O", 0.4483, 0.5729, 0.1769], ["O", 0.1569, 0.2902, 0.6658]]}, "run_times": ["r²SCAN and HSE06 on the channel's crystal in our DFT code (4 atoms): 11 s on 16 vCPUs (Intel Xeon).", "melt, quench and vibrations of the glass with PET-MAD, 6 runs (129 atoms): 1,423 to 2,950 s each on 4 vCPUs (AMD EPYC, Intel Xeon).", "r²SCAN relaxation of the glass in our DFT code, 6 runs (129 atoms): 160 to 413 s each on 16 vCPUs (Intel Xeon).", "levels of the glass in our DFT code, once with HSE06 and twice with dielectric-dependent PBE0, 6 runs (129 atoms): 601 to 779 s each on 16 vCPUs (Intel Xeon).", "melt and quench of the insulator on the channel with PET-MAD, 10 runs (310 atoms): 1,066 to 3,032 s each on 16 vCPUs (AMD EPYC, Intel Xeon).", "r²SCAN relaxation of the stack in our DFT code, 10 runs (400 atoms): 438 to 1,544 s each on 16 vCPUs (Intel Xeon)."]}